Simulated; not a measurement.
{"material": "NiSi₂ on AlGaAs₂(110)", "family": "semiconductors under one contact", "design": {"semiconductor": "AlGaAs2", "face": "(110)", "contact": "NiSi2"}, "name": "NiSi₂ on AlGaAs₂(110)", "semiconductor": "AlGaAs2", "semiconductor_face": "(110)", "contact": "NiSi2", "contact_structure": "fluorite type", "contact_space_group": "Fm-3m", "spin": "none, so any magnetic order is left out", "terminating_element": null, "segregated_element": null, "method": "Periodic cells of alternating semiconductor and contact, each with two interfaces and its own orientation of the contact, which takes the strain. The learned potential PET-MAD chose each cell's endings and arrangement. Our DFT code then relaxed all but the semiconductor's middle in r²SCAN (PAW, 480 eV). A barrier joins r²SCAN's Fermi level to the bulk's HSE06 band edges through the electrostatic potential in that middle, with spin–orbit coupling in the valence edge. It and the interface energy are means of the cell's two interfaces. The interface energy is against the bulk semiconductor and the strained contact, whose strain energy is the learned potential's, at the chemical potentials given, which are in the middle of any range that is left free, and against the pure element for any added atoms. That with no reservoir has each cell at the potentials that favour it least, of those that the two crystals allow with the difference between the two mixed elements held as given. A relaxation has settled once its forces are under 0.12 eV/Å and the next step promises under 0.03 eV, or once they are under 0.35 eV/Å and two steps have gained under 0.03 eV.", "check_against_measurements": {"summary": "The calculated electron barriers were compared with 84 published values, for cleanly laid metals and a few silicides on 16 semiconductors, and their difference between two semiconductors under one contact was 0.42 eV off (root mean square), or 0.38 eV without two partly finished cases. Diamond, SiC, GaN and ZnO were then set aside, as their barriers had been 0.6 to 1.2 eV off in separate checks of changing the contact, and on the other eleven it was 0.30 eV off, against 0.58 eV for predicting none, with barriers that were 0.16 eV too low on average, and nearly 0.4 eV on ZnS, ZnTe and CdTe. The difference between two contacts on one III–V crystal was worse than predicting none, and so was that between two nitrides or other such compounds on Si or Ge. On Ge, counting a later comparison, six of the seven contacts that were calculated under 0.35 eV measure 0.49 to 0.60. The ordered alloys, InAs, GaSb, AlSb, AlP, BP, BAs, BeTe, CdSe, the polar faces of CdS, compound contacts on any of these but Si and Ge, hole barriers, interface energies and the effect of changing the face are unchecked.", "properties": {"electron barrier": {"bar": "missed, with an error in a change of 0.42 eV, against a bar of 0.40 and 1.50 for predicting no change, once two partly finished cases are counted", "least_change_taken_as_resolved": "0.45 eV"}}, "failed": {"a barrier's change between two contacts on one III–V crystal": "an error in a change of 0.22 eV, against a bar of 0.40 and 0.17 for predicting no change", "a barrier's change between two nitrides or other such compounds on Si or Ge": "an error in a change of 0.36 eV, against a bar of 0.40 and 0.26 for predicting no change"}}, "notes": ["arsenic's chemical potential is against its layers as r²SCAN relaxed them, which lie much further apart than in grey arsenic", "every interface is clean and at 0 K; the search lets the outer 3 to 4 Å of each crystal mix, which for a reactive metal can take up most or all of the contact, as that may be only 11 Å thick", "the search is short and can miss the lowest arrangement, and the barriers have no image lowering or band bending", "the k-mesh is shifted to leave out the zone's centre, so states at a band's very edge aren't sampled; a negative barrier means that the Fermi level lies in the band, and its size is rough", "VASP supplied the band edges' small steps from the k-mesh to the true extrema, and the spin–orbit shift", "the two mixed elements' chemical potentials differ as the energies of formation of AlAs and GaAs do, or as nearly as the contact allows", "AlGaAs₂ is an ordered crystal, which stands for the alloy with equal parts", "a parent compound's calculated gap is 0.2 to 0.4 eV too narrow, so this crystal's is probably narrower than the real alloy's"], "electron_barrier_eV": 0.88, "hole_barrier_eV": 0.85, "hse06_band_gap_eV": 1.74, "interface_energy_J_per_m2": 0.91, "interface_energy_with_no_reservoir_J_per_m2": 1.16, "values_are": "means over the cells", "cells_without_a_result": 0, "barrier_standard_error_eV": 0.09, "barrier_standard_error_is": "from these cells' scatter", "chemical_potentials_against_the_elements_eV": {"Al": -0.79, "Ga": -0.45, "As": -0.45, "Ni": -0.53, "Si": -0.26}, "cells": [{"contact_face": "(100)", "contact_strains_percent": [5.4, -0.8], "area_angstrom2": 91.0, "formula": "Al28As60Ga32Ni36Si60", "electron_barrier_eV": 1.05, "hole_barrier_eV": 0.69, "interface_energy_J_per_m2": 0.9, "k_mesh": [4, 2, 1], "largest_force_eV_per_angstrom": 0.043, "relaxation_settled": true, "thickest_mixed_layer_angstrom": 0.0, "contact_atoms": 96, "contact_atoms_over_3.6_angstrom_from_the_semiconductors": 64, "structure_from_the_learned_potential": {"lattice_angstrom": [[8.029, 0.0, 0.0], [0.0, 11.333, 0.0], [-2.042, 3.767, 43.705]], "species": ["Ni", "Ni", "Ni", "Ni", "Ni", "Ni", "Si", "Si", "Si", "Si", "Si", "Si", "Si", "Si", "Si", "Si", "Si", "Si", "Ni", "Ni", "Ni", "Ni", "Ni", "Ni", "Ga", "Ga", "As", "As", "As", "As", "Ga", "Ga", "Al", "Al", "As", "As", "As", "As", "Al", "Al", "As", "As", "Ga", "Ga", "Ga", "Ga", "As", "As", "Al", "Al", "Al", "Al", "As", "As", "As", "As", "Ga", "As", "Ga", "As", "Ga", "As", "Ga", "As", "Al", "Al", "Al", "Al", "As", "As", "As", "As", "Ga", "As", "Ga", "As", "Ga", "As", "Ga", "As", "Al", "Al", "Al", "Al", "As", "As", "As", "As", "Ga", "As", "Ga", "As", "Ga", "As", "Ga", "As", "Al", "Al", "Al", "Al", "As", "As", "As", "As", "Ga", "As", "Ga", "As", "Ga", "As", "Ga", "As", "As", "As", "As", "As", "Al", "Al", "Al", "Al", "As", "As", "Ga", "Ga", "Ga", "Ga", "As", "As", "Al", "Al", "As", "As", "As", "As", "Al", "Al", "Ga", "Ga", "As", "As", "As", "As", "Ga", "Ga", "Ni", "Ni", "Ni", "Ni", "Ni", "Ni", "Si", "Si", "Si", "Si", "Si", "Si", "Si", "Si", "Si", "Si", "Si", "Si", "Ni", "Ni", "Ni", "Ni", "Ni", "Ni", "Si", "Si", "Si", "Si", "Si", "Si", "Si", "Si", "Si", "Si", "Si", "Si", "Ni", "Ni", "Ni", "Ni", "Ni", "Ni", "Si", "Si", "Si", "Si", "Si", "Si", "Si", "Si", "Si", "Si", "Si", "Si", "Ni", "Ni", "Ni", "Ni", "Ni", "Ni", "Si", "Si", "Si", "Si", "Si", "Si", "Si", "Si", "Si", "Si", "Si", "Si"], "cartesian_positions_angstrom": [[4.022, 1.951, -18.01], [0.008, 1.951, -18.01], [4.023, 9.48, -17.924], [0.009, 9.48, -17.924], [0.009, 5.775, -17.9], [4.024, 5.775, -17.9], [2.015, 2.008, -16.761], [6.03, 2.008, -16.761], [6.03, 9.525, -16.57], [2.015, 9.525, -16.57], [6.03, 5.772, -16.536], [2.016, 5.772, -16.536], [8.034, 11.38, -16.589], [4.019, 11.38, -16.589], [4.028, 3.839, -16.574], [0.014, 3.839, -16.574], [0.005, 7.639, -16.432], [4.02, 7.639, -16.432], [6.026, 11.474, -15.484], [2.011, 11.474, -15.484], [2.022, 3.814, -15.417], [6.036, 3.814, -15.417], [6.027, 7.72, -15.243], [2.013, 7.72, -15.243], [4.022, 4.686, -14.11], [8.036, 4.686, -14.11], [4.021, 7.151, -13.937], [0.007, 7.151, -13.937], [2.035, 1.933, -13.945], [6.049, 1.933, -13.945], [0.017, 0.315, -13.941], [4.032, 0.315, -13.941], [6.026, 8.547, -12.522], [2.011, 8.547, -12.522], [8.034, 10.034, -12.116], [4.02, 10.034, -12.116], [4.017, 4.084, -11.757], [0.002, 4.084, -11.757], [2.008, 2.755, -11.647], [6.023, 2.755, -11.647], [6.027, 7.221, -10.276], [2.012, 7.221, -10.276], [4.02, 5.82, -10.061], [8.034, 5.82, -10.061], [0.003, 11.22, -9.965], [4.018, 11.22, -9.965], [2.011, 1.26, -9.819], [6.026, 1.26, -9.819], [6.024, 8.442, -8.096], [2.009, 8.442, -8.096], [6.023, 2.888, -7.984], [2.009, 2.888, -7.984], [8.031, 4.319, -8.066], [4.016, 4.319, -8.066], [0.001, 9.822, -7.983], [4.016, 9.822, -7.983], [8.029, 0.0, -6.022], [6.022, 7.089, -6.022], [8.029, 5.667, -6.022], [6.022, 1.422, -6.022], [4.015, 0.0, -6.022], [2.007, 7.089, -6.022], [4.015, 5.667, -6.022], [2.007, 1.422, -6.022], [6.022, 8.5, -4.015], [6.022, 2.833, -4.015], [2.007, 8.5, -4.015], [2.007, 2.833, -4.015], [8.029, 9.911, -4.015], [8.029, 4.245, -4.015], [4.015, 9.911, -4.015], [4.015, 4.245, -4.015], [8.029, 0.0, -2.007], [6.022, 7.089, -2.007], [8.029, 5.667, -2.007], [6.022, 1.422, -2.007], [4.015, 0.0, -2.007], [2.007, 7.089, -2.007], [4.015, 5.667, -2.007], [2.007, 1.422, -2.007], [6.022, 8.5, 0.0], [6.022, 2.833, 0.0], [2.007, 8.5, 0.0], [2.007, 2.833, 0.0], [8.029, 9.911, 0.0], [8.029, 4.245, 0.0], [4.015, 9.911, 0.0], [4.015, 4.245, 0.0], [8.029, 0.0, 2.007], [6.022, 7.089, 2.007], [8.029, 5.667, 2.007], [6.022, 1.422, 2.007], [4.015, 0.0, 2.007], [2.007, 7.089, 2.007], [4.015, 5.667, 2.007], [2.007, 1.422, 2.007], [6.022, 8.5, 4.015], [6.022, 2.833, 4.015], [2.007, 8.5, 4.015], [2.007, 2.833, 4.015], [8.029, 9.911, 4.015], [8.029, 4.245, 4.015], [4.015, 9.911, 4.015], [4.015, 4.245, 4.015], [8.029, 0.0, 6.022], [6.022, 7.089, 6.022], [8.029, 5.667, 6.022], [6.022, 1.422, 6.022], [4.015, 0.0, 6.022], [2.007, 7.089, 6.022], [4.015, 5.667, 6.022], [2.007, 1.422, 6.022], [4.011, 4.157, 7.985], [-0.004, 4.157, 7.985], [8.026, 9.984, 8.066], [4.011, 9.984, 8.066], [2.004, 8.553, 7.985], [6.019, 8.553, 7.985], [2.003, 2.776, 8.095], [6.018, 2.776, 8.095], [6.021, 6.929, 9.822], [2.006, 6.929, 9.822], [4.013, 5.555, 9.968], [-0.002, 5.555, 9.968], [8.019, 11.484, 10.06], [4.004, 11.484, 10.06], [1.997, 1.551, 10.273], [6.012, 1.551, 10.273], [6.025, 8.423, 11.652], [2.01, 8.423, 11.652], [0.002, 9.753, 11.762], [4.017, 9.753, 11.762], [8.02, 4.364, 12.118], [4.005, 4.364, 12.118], [6.012, 2.875, 12.517], [1.997, 2.875, 12.517], [3.98, 5.979, 13.941], [7.995, 5.979, 13.941], [5.967, 7.596, 13.947], [3.986, 1.491, 13.941], [8.001, 1.491, 13.941], [1.952, 7.596, 13.947], [7.985, 10.358, 14.114], [3.97, 10.358, 14.114], [1.98, 2.06, 15.252], [5.995, 2.06, 15.252], [5.986, 9.479, 15.418], [1.971, 9.479, 15.418], [6.016, 5.805, 15.484], [2.001, 5.805, 15.484], [8.004, 1.977, 16.441], [3.989, 1.977, 16.441], [7.995, 9.5, 16.571], [3.98, 9.5, 16.571], [4.004, 5.708, 16.589], [8.018, 5.708, 16.589], [1.976, 11.438, 16.532], [5.991, 11.438, 16.532], [5.997, 3.862, 16.585], [1.982, 3.862, 16.585], [5.994, 7.671, 16.762], [1.98, 7.671, 16.762], [8.0, 11.436, 17.896], [3.985, 11.436, 17.896], [3.992, 3.815, 17.941], [8.007, 3.815, 17.941], [8.004, 7.61, 18.012], [3.989, 7.61, 18.012], [6.0, 3.824, 19.17], [5.994, 11.423, 19.138], [5.998, 7.623, 19.252], [1.985, 3.824, 19.17], [1.979, 11.423, 19.138], [1.983, 7.623, 19.252], [3.988, 5.702, 19.278], [3.988, 1.947, 19.262], [3.987, 9.557, 19.248], [8.002, 5.702, 19.278], [8.003, 1.947, 19.262], [8.002, 9.557, 19.248], [1.982, 1.944, 20.544], [1.982, 9.542, 20.535], [1.982, 5.712, 20.566], [5.997, 1.944, 20.544], [5.997, 9.542, 20.535], [5.997, 5.712, 20.566], [3.991, 1.939, 21.81], [3.991, 9.534, 21.812], [3.991, 5.723, 21.834], [8.005, 1.939, 21.81], [8.005, 9.534, 21.812], [8.005, 5.723, 21.834], [1.981, 3.818, 21.89], [1.981, 11.407, 21.895], [1.981, 7.643, 21.884], [5.996, 3.818, 21.89], [5.996, 11.407, 21.895], [5.996, 7.643, 21.884], [8.005, 11.398, 23.165], [8.004, 7.649, 23.157], [8.004, 3.81, 23.168], [3.99, 11.398, 23.165], [3.99, 7.649, 23.157], [3.99, 3.81, 23.168], [1.984, 11.392, 24.444], [1.984, 7.662, 24.453], [1.982, 3.8, 24.439], [5.999, 11.392, 24.444], [5.998, 7.662, 24.453], [5.997, 3.8, 24.439], [8.003, 1.927, 24.554], [8.003, 9.532, 24.558], [8.002, 5.733, 24.455], [3.988, 1.927, 24.554], [3.988, 9.532, 24.558], [3.987, 5.733, 24.455]]}, "structure_relaxed_in_r2scan": {"lattice_angstrom": [[8.029, 0.0, 0.0], [0.0, 11.333, 0.0], [-2.041, 3.779, 43.664]], "species": ["Ni", "Ni", "Ni", "Ni", "Ni", "Ni", "Si", "Si", "Si", "Si", "Si", "Si", "Si", "Si", "Si", "Si", "Si", "Si", "Ni", "Ni", "Ni", "Ni", "Ni", "Ni", "Ga", "Ga", "As", "As", "As", "As", "Ga", "Ga", "Al", "Al", "As", "As", "As", "As", "Al", "Al", "As", "As", "Ga", "Ga", "Ga", "Ga", "As", "As", "Al", "Al", "Al", "Al", "As", "As", "As", "As", "Ga", "As", "Ga", "As", "Ga", "As", "Ga", "As", "Al", "Al", "Al", "Al", "As", "As", "As", "As", "Ga", "As", "Ga", "As", "Ga", "As", "Ga", "As", "Al", "Al", "Al", "Al", "As", "As", "As", "As", "Ga", "As", "Ga", "As", "Ga", "As", "Ga", "As", "Al", "Al", "Al", "Al", "As", "As", "As", "As", "Ga", "As", "Ga", "As", "Ga", "As", "Ga", "As", "As", "As", "As", "As", "Al", "Al", "Al", "Al", "As", "As", "Ga", "Ga", "Ga", "Ga", "As", "As", "Al", "Al", "As", "As", "As", "As", "Al", "Al", "Ga", "Ga", "As", "As", "As", "As", "Ga", "Ga", "Ni", "Ni", "Ni", "Ni", "Ni", "Ni", "Si", "Si", "Si", "Si", "Si", "Si", "Si", "Si", "Si", "Si", "Si", "Si", "Ni", "Ni", "Ni", "Ni", "Ni", "Ni", "Si", "Si", "Si", "Si", "Si", "Si", "Si", "Si", "Si", "Si", "Si", "Si", "Ni", "Ni", "Ni", "Ni", "Ni", "Ni", "Si", "Si", "Si", "Si", "Si", "Si", "Si", "Si", "Si", "Si", "Si", "Si", "Ni", "Ni", "Ni", "Ni", "Ni", "Ni", "Si", "Si", "Si", "Si", "Si", "Si", "Si", "Si", "Si", "Si", "Si", "Si"], "cartesian_positions_angstrom": [[4.024, 1.935, -18.029], [0.009, 1.935, -18.029], [4.023, 9.456, -17.925], [0.008, 9.456, -17.925], [0.009, 5.754, -17.894], [4.023, 5.754, -17.894], [2.016, 1.989, -16.766], [6.031, 1.989, -16.766], [6.03, 9.517, -16.584], [2.016, 9.517, -16.584], [6.031, 5.76, -16.553], [2.016, 5.76, -16.553], [8.036, 11.369, -16.605], [4.021, 11.369, -16.605], [4.023, 3.808, -16.584], [0.008, 3.808, -16.584], [0.008, 7.636, -16.441], [4.022, 7.636, -16.441], [6.029, 11.46, -15.495], [2.014, 11.46, -15.495], [2.016, 3.801, -15.425], [6.03, 3.801, -15.425], [6.03, 7.707, -15.264], [2.015, 7.707, -15.264], [4.024, 4.701, -14.14], [8.038, 4.701, -14.14], [4.022, 7.176, -13.918], [0.007, 7.176, -13.918], [2.015, 1.928, -13.925], [6.03, 1.928, -13.925], [0.007, 0.336, -13.953], [4.022, 0.336, -13.953], [6.028, 8.546, -12.51], [2.013, 8.546, -12.51], [8.035, 10.043, -12.131], [4.02, 10.043, -12.131], [4.019, 4.113, -11.772], [0.004, 4.113, -11.772], [2.011, 2.778, -11.644], [6.026, 2.778, -11.644], [6.026, 7.232, -10.268], [2.012, 7.232, -10.268], [4.019, 5.827, -10.061], [8.034, 5.827, -10.061], [0.004, 11.229, -9.977], [4.019, 11.229, -9.977], [2.011, 1.268, -9.817], [6.026, 1.268, -9.817], [6.024, 8.455, -8.092], [2.01, 8.455, -8.092], [6.024, 2.888, -7.985], [2.009, 2.888, -7.985], [8.031, 4.323, -8.065], [4.017, 4.323, -8.065], [0.002, 9.838, -7.985], [4.017, 9.838, -7.985], [8.029, 0.0, -6.022], [6.022, 7.089, -6.022], [8.029, 5.667, -6.022], [6.022, 1.422, -6.022], [4.015, 0.0, -6.022], [2.007, 7.089, -6.022], [4.015, 5.667, -6.022], [2.007, 1.422, -6.022], [6.022, 8.5, -4.015], [6.022, 2.833, -4.015], [2.007, 8.5, -4.015], [2.007, 2.833, -4.015], [8.029, 9.911, -4.015], [8.029, 4.245, -4.015], [4.015, 9.911, -4.015], [4.015, 4.245, -4.015], [8.029, 0.0, -2.007], [6.022, 7.089, -2.007], [8.029, 5.667, -2.007], [6.022, 1.422, -2.007], [4.015, 0.0, -2.007], [2.007, 7.089, -2.007], [4.015, 5.667, -2.007], [2.007, 1.422, -2.007], [6.022, 8.5, 0.0], [6.022, 2.833, 0.0], [2.007, 8.5, 0.0], [2.007, 2.833, 0.0], [8.029, 9.911, 0.0], [8.029, 4.245, 0.0], [4.015, 9.911, 0.0], [4.015, 4.245, 0.0], [8.029, 0.0, 2.007], [6.022, 7.089, 2.007], [8.029, 5.667, 2.007], [6.022, 1.422, 2.007], [4.015, 0.0, 2.007], [2.007, 7.089, 2.007], [4.015, 5.667, 2.007], [2.007, 1.422, 2.007], [6.022, 8.5, 4.015], [6.022, 2.833, 4.015], [2.007, 8.5, 4.015], [2.007, 2.833, 4.015], [8.029, 9.911, 4.015], [8.029, 4.245, 4.015], [4.015, 9.911, 4.015], [4.015, 4.245, 4.015], [8.029, 0.0, 6.022], [6.022, 7.089, 6.022], [8.029, 5.667, 6.022], [6.022, 1.422, 6.022], [4.015, 0.0, 6.022], [2.007, 7.089, 6.022], [4.015, 5.667, 6.022], [2.007, 1.422, 6.022], [4.01, 4.173, 7.987], [-0.004, 4.173, 7.987], [8.026, 9.99, 8.066], [4.011, 9.99, 8.066], [2.004, 8.555, 7.986], [6.018, 8.555, 7.986], [2.003, 2.789, 8.093], [6.018, 2.789, 8.093], [6.016, 6.939, 9.82], [2.001, 6.939, 9.82], [4.009, 5.566, 9.979], [-0.006, 5.566, 9.979], [8.02, 11.492, 10.066], [4.006, 11.493, 10.066], [1.998, 1.566, 10.271], [6.013, 1.566, 10.271], [6.016, 8.446, 11.652], [2.001, 8.446, 11.652], [-0.008, 9.783, 11.782], [4.006, 9.783, 11.782], [8.018, 4.379, 12.133], [4.004, 4.379, 12.133], [6.012, 2.882, 12.51], [1.998, 2.882, 12.51], [3.992, 6.002, 13.959], [8.007, 6.002, 13.959], [5.993, 7.59, 13.932], [3.99, 1.52, 13.939], [8.005, 1.52, 13.939], [1.978, 7.59, 13.932], [8.0, 10.374, 14.153], [3.985, 10.374, 14.153], [1.982, 2.056, 15.284], [5.997, 2.056, 15.284], [5.994, 9.462, 15.436], [1.98, 9.462, 15.436], [6.007, 5.789, 15.506], [1.992, 5.789, 15.506], [8.004, 1.978, 16.461], [3.99, 1.978, 16.461], [8.002, 9.468, 16.598], [3.987, 9.468, 16.598], [3.998, 5.702, 16.621], [8.013, 5.702, 16.621], [1.979, 11.425, 16.551], [5.994, 11.425, 16.551], [5.997, 3.86, 16.615], [1.982, 3.86, 16.615], [5.995, 7.651, 16.78], [1.981, 7.651, 16.78], [8.002, 11.426, 17.895], [3.987, 11.426, 17.895], [3.99, 3.798, 17.96], [8.004, 3.798, 17.96], [8.002, 7.595, 18.044], [3.987, 7.595, 18.044], [5.997, 3.823, 19.198], [5.995, 11.412, 19.151], [5.995, 7.612, 19.272], [1.982, 3.823, 19.198], [1.98, 11.412, 19.151], [1.98, 7.612, 19.272], [3.989, 5.69, 19.288], [3.989, 1.931, 19.261], [3.989, 9.544, 19.244], [8.004, 5.69, 19.288], [8.004, 1.931, 19.261], [8.003, 9.544, 19.244], [1.982, 1.936, 20.549], [1.981, 9.543, 20.523], [1.981, 5.705, 20.567], [5.996, 1.936, 20.549], [5.996, 9.543, 20.523], [5.996, 5.705, 20.567], [3.989, 1.933, 21.808], [3.988, 9.527, 21.804], [3.988, 5.721, 21.831], [8.004, 1.933, 21.808], [8.003, 9.527, 21.804], [8.003, 5.721, 21.831], [1.982, 3.814, 21.871], [1.982, 11.392, 21.875], [1.983, 7.643, 21.858], [5.997, 3.814, 21.871], [5.997, 11.392, 21.875], [5.997, 7.643, 21.858], [8.004, 11.392, 23.139], [8.005, 7.652, 23.13], [8.004, 3.806, 23.141], [3.99, 11.392, 23.139], [3.99, 7.652, 23.13], [3.989, 3.806, 23.141], [1.982, 11.384, 24.42], [1.982, 7.655, 24.421], [1.982, 3.789, 24.41], [5.997, 11.384, 24.42], [5.997, 7.655, 24.421], [5.996, 3.789, 24.41], [8.004, 1.927, 24.501], [8.004, 9.522, 24.516], [8.005, 5.734, 24.409], [3.989, 1.927, 24.501], [3.99, 9.522, 24.516], [3.99, 5.734, 24.409]]}}, {"contact_face": "(100)", "contact_strains_percent": [5.2, -0.6], "area_angstrom2": 91.0, "formula": "Al28As56Ga28Ni37Si60", "electron_barrier_eV": 0.88, "hole_barrier_eV": 0.86, "interface_energy_J_per_m2": 1.0, "rough_electron_barriers_at_the_semiconductors_upper_and_lower_faces_from_the_field_in_its_middle_eV": [0.97, 0.8], "k_mesh": [6, 2, 1], "largest_force_eV_per_angstrom": 0.066, "relaxation_settled": true, "thickest_mixed_layer_angstrom": 0.0, "contact_atoms": 97, "contact_atoms_over_3.6_angstrom_from_the_semiconductors": 60, "structure_from_the_learned_potential": {"lattice_angstrom": [[0.0, 5.667, 0.0], [-16.059, 0.0, 0.0], [0.789, 0.012, 42.24]], "species": ["Ni", "Ni", "Ni", "Ni", "Ni", "Ni", "Si", "Si", "Si", "Si", "Si", "Si", "Si", "Si", "Si", "Si", "Si", "Si", "Ni", "Ni", "Ni", "Ni", "Ni", "Ni", "As", "Ga", "As", "As", "Ga", "Ga", "As", "Ga", "Al", "Al", "As", "As", "Al", "As", "Al", "As", "As", "As", "As", "As", "Ga", "Ga", "Ga", "Ga", "Al", "Al", "Al", "Al", "As", "As", "As", "As", "Ga", "As", "Ga", "As", "Ga", "As", "Ga", "As", "Al", "Al", "Al", "Al", "As", "As", "As", "As", "Ga", "As", "Ga", "As", "Ga", "As", "Ga", "As", "Al", "Al", "Al", "Al", "As", "As", "As", "As", "Ga", "As", "Ga", "As", "Ga", "As", "Ga", "As", "Al", "Al", "Al", "Al", "As", "As", "As", "As", "Ga", "As", "Ga", "As", "Ga", "As", "Ga", "As", "As", "As", "As", "As", "Al", "Al", "Al", "Al", "Ga", "Ga", "Ga", "As", "As", "Ga", "As", "As", "As", "As", "Al", "Al", "Al", "As", "Al", "As", "Ni", "Ni", "Ni", "Ni", "Ni", "Ni", "Ni", "Si", "Si", "Si", "Si", "Si", "Si", "Si", "Si", "Si", "Si", "Si", "Si", "Ni", "Ni", "Ni", "Ni", "Ni", "Ni", "Si", "Si", "Si", "Si", "Si", "Si", "Si", "Si", "Si", "Si", "Si", "Si", "Ni", "Ni", "Ni", "Ni", "Ni", "Ni", "Si", "Si", "Si", "Si", "Si", "Si", "Si", "Si", "Si", "Si", "Si", "Si", "Ni", "Ni", "Ni", "Ni", "Ni", "Ni", "Si", "Si", "Si", "Si", "Si", "Si", "Si", "Si", "Si", "Si", "Si", "Si"], "cartesian_positions_angstrom": [[-9.035, 3.414, -18.25], [-14.359, 3.413, -18.24], [-3.665, 3.468, -18.212], [-11.691, 0.541, -18.218], [-0.998, 0.583, -18.162], [-6.351, 0.565, -18.167], [-13.051, 1.981, -16.94], [-5.009, 2.043, -16.901], [-10.39, 2.046, -16.903], [-2.354, 2.03, -16.853], [-4.962, 4.861, -16.81], [-13.025, 4.774, -16.845], [-7.695, 2.056, -16.809], [-15.686, 2.008, -16.806], [-7.706, 4.769, -16.795], [-15.698, 4.792, -16.789], [-10.395, 4.721, -16.81], [-2.353, 4.88, -16.722], [-9.084, 0.594, -15.788], [-1.013, 3.394, -15.691], [-14.314, 0.548, -15.681], [-6.275, 3.405, -15.617], [-3.72, 0.737, -15.564], [-11.779, 3.331, -15.582], [-1.852, 1.62, -14.247], [-0.15, 5.445, -14.271], [-13.353, 2.018, -14.214], [-10.467, 1.638, -14.201], [-7.535, 5.341, -14.22], [-4.864, 4.807, -14.196], [-5.74, 1.566, -14.116], [-12.164, 5.36, -14.172], [-2.004, 2.808, -12.109], [-10.07, 2.883, -12.065], [-0.002, 4.249, -12.106], [-7.974, 4.158, -12.087], [-13.997, 2.934, -11.986], [-4.021, 4.187, -12.001], [-5.952, 2.716, -11.926], [-12.032, 4.359, -11.934], [-1.999, 1.422, -10.076], [-10.001, 1.447, -10.066], [-14.072, 1.441, -10.051], [-6.04, 1.329, -9.968], [-8.05, 5.601, -10.066], [-0.005, 5.657, -10.067], [-3.996, 5.667, -10.023], [-12.032, 5.76, -9.959], [-1.996, 2.818, -8.04], [-10.028, 2.832, -8.027], [-14.063, 2.848, -8.025], [-6.024, 2.827, -8.019], [-0.006, 4.252, -8.044], [-4.003, 4.223, -8.034], [-8.032, 4.232, -8.028], [-12.041, 4.247, -8.028], [-12.044, 0.0, -6.022], [-14.051, 1.422, -6.022], [-8.029, 0.0, -6.022], [-10.037, 1.422, -6.022], [-4.015, 0.0, -6.022], [-6.022, 1.422, -6.022], [0.0, 0.0, -6.022], [-2.007, 1.422, -6.022], [-14.051, 2.833, -4.015], [-10.037, 2.833, -4.015], [-6.022, 2.833, -4.015], [-2.007, 2.833, -4.015], [-12.044, 4.245, -4.015], [-8.029, 4.245, -4.015], [-4.015, 4.245, -4.015], [0.0, 4.245, -4.015], [-12.044, 0.0, -2.007], [-14.051, 1.422, -2.007], [-8.029, 0.0, -2.007], [-10.037, 1.422, -2.007], [-4.015, 0.0, -2.007], [-6.022, 1.422, -2.007], [0.0, 0.0, -2.007], [-2.007, 1.422, -2.007], [-14.051, 2.833, 0.0], [-10.037, 2.833, 0.0], [-6.022, 2.833, 0.0], [-2.007, 2.833, 0.0], [-12.044, 4.245, 0.0], [-8.029, 4.245, 0.0], [-4.015, 4.245, 0.0], [0.0, 4.245, 0.0], [-12.044, 0.0, 2.007], [-14.051, 1.422, 2.007], [-8.029, 0.0, 2.007], [-10.037, 1.422, 2.007], [-4.015, 0.0, 2.007], [-6.022, 1.422, 2.007], [0.0, 0.0, 2.007], [-2.007, 1.422, 2.007], [-14.051, 2.833, 4.015], [-10.037, 2.833, 4.015], [-6.022, 2.833, 4.015], [-2.007, 2.833, 4.015], [-12.044, 4.245, 4.015], [-8.029, 4.245, 4.015], [-4.015, 4.245, 4.015], [0.0, 4.245, 4.015], [-12.044, 0.0, 6.022], [-14.051, 1.422, 6.022], [-8.029, 0.0, 6.022], [-10.037, 1.422, 6.022], [-4.015, 0.0, 6.022], [-6.022, 1.422, 6.022], [0.0, 0.0, 6.022], [-2.007, 1.422, 6.022], [-0.02, 4.146, 7.962], [-8.034, 4.236, 7.986], [-12.064, 4.259, 8.049], [-4.0, 4.266, 8.085], [-10.07, 2.863, 8.009], [-5.997, 2.863, 8.025], [-14.038, 2.822, 8.029], [-2.044, 2.776, 8.072], [-8.044, 5.833, 9.819], [-15.99, 5.552, 9.909], [-12.035, 5.633, 10.096], [-14.048, 1.365, 10.018], [-10.089, 1.481, 10.029], [-4.032, 5.665, 10.144], [-6.012, 1.493, 10.068], [-1.951, 1.339, 10.101], [-8.154, 4.452, 11.805], [-15.78, 4.411, 12.124], [-10.064, 2.724, 12.166], [-6.222, 2.784, 12.18], [-14.796, 2.048, 12.219], [-11.847, 4.463, 12.265], [-1.443, 2.451, 12.25], [-4.405, 4.493, 12.305], [-13.663, 3.6, 13.608], [-0.145, 0.608, 13.632], [-5.579, 0.555, 13.695], [-8.22, 0.338, 13.689], [-10.876, 0.579, 13.684], [-8.192, 3.315, 13.776], [-2.921, 3.454, 13.816], [-12.29, 2.029, 14.714], [-4.218, 1.933, 14.844], [-1.56, 1.974, 14.835], [-14.896, 2.051, 14.839], [-1.537, 4.903, 14.854], [-9.633, 2.004, 14.853], [-12.286, 4.926, 14.863], [-6.814, 1.983, 14.881], [-4.212, 4.909, 14.936], [-9.641, 4.747, 14.909], [-6.817, 4.743, 14.947], [-14.947, 4.91, 14.943], [-0.204, 3.418, 16.23], [-10.994, 3.419, 16.22], [-8.232, 0.58, 16.242], [-13.6, 0.655, 16.253], [-5.502, 3.397, 16.291], [-2.86, 0.61, 16.297], [-4.196, 1.997, 17.534], [-1.532, 4.837, 17.505], [-9.596, 2.006, 17.469], [-6.888, 4.83, 17.511], [-14.936, 2.036, 17.521], [-12.275, 4.867, 17.503], [-6.891, 1.986, 17.505], [-4.199, 4.845, 17.551], [-12.265, 2.021, 17.499], [-9.594, 4.823, 17.485], [-1.529, 2.037, 17.526], [-14.929, 4.864, 17.507], [-8.245, 3.417, 18.796], [-5.561, 0.582, 18.841], [-13.598, 3.449, 18.835], [-10.909, 0.588, 18.814], [-2.868, 3.438, 18.863], [-0.203, 0.593, 18.839], [-4.217, 4.849, 20.16], [-1.535, 2.016, 20.15], [-9.571, 4.836, 20.121], [-6.9, 2.013, 20.132], [-14.93, 4.849, 20.152], [-12.254, 2.009, 20.112], [-6.901, 4.823, 20.136], [-4.219, 2.012, 20.143], [-12.25, 4.852, 20.131], [-9.569, 2.0, 20.115], [-1.537, 4.858, 20.162], [-14.928, 2.024, 20.144], [-8.229, 0.587, 21.427], [-5.564, 3.417, 21.454], [-13.592, 0.602, 21.44], [-10.909, 3.415, 21.424], [-2.881, 0.614, 21.462], [-0.2, 3.431, 21.462], [-4.222, 2.022, 22.78], [-1.531, 4.87, 22.793], [-9.576, 1.984, 22.731], [-6.892, 4.856, 22.767], [-14.931, 2.0, 22.788], [-12.247, 4.835, 22.743], [-6.897, 1.992, 22.785], [-4.228, 4.863, 22.768], [-12.236, 1.99, 22.734], [-9.571, 4.83, 22.752], [-1.54, 2.025, 22.779], [-14.929, 4.86, 22.783]]}, "structure_relaxed_in_r2scan": {"lattice_angstrom": [[0.0, 5.667, 0.0], [-16.059, 0.0, 0.0], [0.78, 0.02, 42.233]], "species": ["Ni", "Ni", "Ni", "Ni", "Ni", "Ni", "Si", "Si", "Si", "Si", "Si", "Si", "Si", "Si", "Si", "Si", "Si", "Si", "Ni", "Ni", "Ni", "Ni", "Ni", "Ni", "As", "Ga", "As", "As", "Ga", "Ga", "As", "Ga", "Al", "Al", "As", "As", "Al", "As", "Al", "As", "As", "As", "As", "As", "Ga", "Ga", "Ga", "Ga", "Al", "Al", "Al", "Al", "As", "As", "As", "As", "Ga", "As", "Ga", "As", "Ga", "As", "Ga", "As", "Al", "Al", "Al", "Al", "As", "As", "As", "As", "Ga", "As", "Ga", "As", "Ga", "As", "Ga", "As", "Al", "Al", "Al", "Al", "As", "As", "As", "As", "Ga", "As", "Ga", "As", "Ga", "As", "Ga", "As", "Al", "Al", "Al", "Al", "As", "As", "As", "As", "Ga", "As", "Ga", "As", "Ga", "As", "Ga", "As", "As", "As", "As", "As", "Al", "Al", "Al", "Al", "Ga", "Ga", "Ga", "As", "As", "Ga", "As", "As", "As", "As", "Al", "Al", "Al", "As", "Al", "As", "Ni", "Ni", "Ni", "Ni", "Ni", "Ni", "Ni", "Si", "Si", "Si", "Si", "Si", "Si", "Si", "Si", "Si", "Si", "Si", "Si", "Ni", "Ni", "Ni", "Ni", "Ni", "Ni", "Si", "Si", "Si", "Si", "Si", "Si", "Si", "Si", "Si", "Si", "Si", "Si", "Ni", "Ni", "Ni", "Ni", "Ni", "Ni", "Si", "Si", "Si", "Si", "Si", "Si", "Si", "Si", "Si", "Si", "Si", "Si", "Ni", "Ni", "Ni", "Ni", "Ni", "Ni", "Si", "Si", "Si", "Si", "Si", "Si", "Si", "Si", "Si", "Si", "Si", "Si"], "cartesian_positions_angstrom": [[-9.031, 3.412, -18.275], [-14.337, 3.4, -18.287], [-3.647, 3.446, -18.226], [-11.69, 0.534, -18.252], [-0.99, 0.572, -18.15], [-6.348, 0.553, -18.165], [-13.052, 1.961, -16.958], [-5.012, 2.046, -16.874], [-10.37, 2.038, -16.915], [-2.336, 2.023, -16.824], [-4.944, 4.848, -16.803], [-13.018, 4.762, -16.876], [-7.711, 2.045, -16.805], [-15.655, 2.007, -16.83], [-7.73, 4.771, -16.777], [-15.681, 4.776, -16.817], [-10.39, 4.715, -16.836], [-2.348, 4.862, -16.704], [-9.118, 0.584, -15.758], [-0.962, 3.389, -15.694], [-14.301, 0.525, -15.693], [-6.287, 3.416, -15.609], [-3.718, 0.734, -15.56], [-11.787, 3.306, -15.601], [-1.862, 1.639, -14.238], [-0.183, 5.445, -14.297], [-13.319, 2.001, -14.221], [-10.499, 1.697, -14.171], [-7.547, 5.308, -14.209], [-4.896, 4.813, -14.188], [-5.792, 1.556, -14.097], [-12.099, 5.322, -14.191], [-2.01, 2.832, -12.119], [-10.089, 2.892, -12.032], [-0.001, 4.268, -12.101], [-7.995, 4.161, -12.06], [-13.99, 2.947, -11.979], [-4.033, 4.196, -11.994], [-5.974, 2.726, -11.933], [-12.033, 4.372, -11.918], [-1.998, 1.432, -10.082], [-10.006, 1.447, -10.046], [-14.076, 1.451, -10.042], [-6.043, 1.339, -9.966], [-8.05, 5.609, -10.058], [-0.005, 5.663, -10.068], [-4.0, 5.678, -10.03], [-12.038, 5.77, -9.951], [-1.998, 2.822, -8.045], [-10.027, 2.84, -8.023], [-14.064, 2.855, -8.025], [-6.022, 2.832, -8.021], [-0.007, 4.264, -8.041], [-4.002, 4.236, -8.036], [-8.03, 4.242, -8.021], [-12.042, 4.255, -8.021], [-12.044, 0.0, -6.022], [-14.051, 1.422, -6.022], [-8.029, 0.0, -6.022], [-10.037, 1.422, -6.022], [-4.015, 0.0, -6.022], [-6.022, 1.422, -6.022], [0.0, 0.0, -6.022], [-2.007, 1.422, -6.022], [-14.051, 2.833, -4.015], [-10.037, 2.833, -4.015], [-6.022, 2.833, -4.015], [-2.007, 2.833, -4.015], [-12.044, 4.245, -4.015], [-8.029, 4.245, -4.015], [-4.015, 4.245, -4.015], [0.0, 4.245, -4.015], [-12.044, 0.0, -2.007], [-14.051, 1.422, -2.007], [-8.029, 0.0, -2.007], [-10.037, 1.422, -2.007], [-4.015, 0.0, -2.007], [-6.022, 1.422, -2.007], [0.0, 0.0, -2.007], [-2.007, 1.422, -2.007], [-14.051, 2.833, 0.0], [-10.037, 2.833, 0.0], [-6.022, 2.833, 0.0], [-2.007, 2.833, 0.0], [-12.044, 4.245, 0.0], [-8.029, 4.245, 0.0], [-4.015, 4.245, 0.0], [0.0, 4.245, 0.0], [-12.044, 0.0, 2.007], [-14.051, 1.422, 2.007], [-8.029, 0.0, 2.007], [-10.037, 1.422, 2.007], [-4.015, 0.0, 2.007], [-6.022, 1.422, 2.007], [0.0, 0.0, 2.007], [-2.007, 1.422, 2.007], [-14.051, 2.833, 4.015], [-10.037, 2.833, 4.015], [-6.022, 2.833, 4.015], [-2.007, 2.833, 4.015], [-12.044, 4.245, 4.015], [-8.029, 4.245, 4.015], [-4.015, 4.245, 4.015], [0.0, 4.245, 4.015], [-12.044, 0.0, 6.022], [-14.051, 1.422, 6.022], [-8.029, 0.0, 6.022], [-10.037, 1.422, 6.022], [-4.015, 0.0, 6.022], [-6.022, 1.422, 6.022], [0.0, 0.0, 6.022], [-2.007, 1.422, 6.022], [-0.021, 4.156, 7.95], [-8.034, 4.25, 7.992], [-12.06, 4.267, 8.041], [-4.001, 4.273, 8.081], [-10.065, 2.864, 8.019], [-6.002, 2.865, 8.034], [-14.04, 2.831, 8.029], [-2.04, 2.78, 8.074], [-8.043, 5.844, 9.835], [-15.997, 5.549, 9.911], [-12.043, 5.646, 10.087], [-14.057, 1.371, 10.0], [-10.093, 1.486, 10.033], [-4.034, 5.678, 10.143], [-6.012, 1.503, 10.07], [-1.953, 1.338, 10.086], [-8.173, 4.453, 11.817], [-15.796, 4.392, 12.099], [-10.072, 2.775, 12.152], [-6.226, 2.841, 12.16], [-14.8, 2.036, 12.211], [-11.858, 4.503, 12.259], [-1.434, 2.421, 12.244], [-4.398, 4.512, 12.299], [-13.678, 3.605, 13.595], [-0.142, 0.607, 13.622], [-5.544, 0.541, 13.72], [-8.218, 0.398, 13.721], [-10.894, 0.578, 13.706], [-8.185, 3.302, 13.811], [-2.901, 3.435, 13.812], [-12.315, 2.037, 14.724], [-4.193, 1.94, 14.867], [-1.557, 1.96, 14.831], [-14.894, 2.047, 14.832], [-1.52, 4.881, 14.862], [-9.66, 2.01, 14.857], [-12.293, 4.912, 14.856], [-6.785, 1.976, 14.883], [-4.197, 4.879, 14.929], [-9.632, 4.75, 14.918], [-6.818, 4.751, 14.954], [-14.956, 4.9, 14.94], [-0.202, 3.403, 16.249], [-11.01, 3.42, 16.231], [-8.232, 0.586, 16.265], [-13.605, 0.645, 16.267], [-5.502, 3.4, 16.308], [-2.86, 0.596, 16.3], [-4.192, 1.99, 17.538], [-1.538, 4.821, 17.508], [-9.597, 2.004, 17.478], [-6.886, 4.833, 17.512], [-14.945, 2.02, 17.529], [-12.279, 4.874, 17.517], [-6.89, 1.983, 17.509], [-4.188, 4.835, 17.562], [-12.266, 2.005, 17.502], [-9.599, 4.827, 17.48], [-1.527, 2.02, 17.528], [-14.928, 4.855, 17.502], [-8.245, 3.418, 18.794], [-5.557, 0.578, 18.848], [-13.603, 3.436, 18.831], [-10.907, 0.589, 18.837], [-2.862, 3.419, 18.877], [-0.214, 0.577, 18.852], [-4.214, 4.844, 20.164], [-1.534, 2.01, 20.158], [-9.562, 4.839, 20.116], [-6.898, 2.013, 20.128], [-14.932, 4.834, 20.142], [-12.255, 2.013, 20.112], [-6.901, 4.822, 20.132], [-4.221, 1.997, 20.152], [-12.254, 4.842, 20.124], [-9.558, 2.002, 20.111], [-1.54, 4.84, 20.168], [-14.935, 2.022, 20.137], [-8.216, 0.59, 21.41], [-5.564, 3.411, 21.445], [-13.606, 0.596, 21.425], [-10.9, 3.419, 21.408], [-2.88, 0.602, 21.468], [-0.194, 3.426, 21.455], [-4.221, 2.016, 22.788], [-1.521, 4.856, 22.791], [-9.57, 1.984, 22.714], [-6.894, 4.857, 22.761], [-14.939, 1.994, 22.781], [-12.25, 4.835, 22.716], [-6.898, 1.988, 22.783], [-4.235, 4.85, 22.772], [-12.231, 1.988, 22.708], [-9.56, 4.842, 22.728], [-1.536, 2.02, 22.775], [-14.932, 4.853, 22.769]]}}, {"contact_face": "(110)", "contact_strains_percent": [5.4, 5.2], "area_angstrom2": 45.5, "formula": "Al14As26Ga12Ni17Si31", "electron_barrier_eV": 0.72, "hole_barrier_eV": 1.01, "interface_energy_J_per_m2": 0.83, "rough_electron_barriers_at_the_semiconductors_upper_and_lower_faces_from_the_field_in_its_middle_eV": [0.62, 0.83], "k_mesh": [4, 4, 1], "largest_force_eV_per_angstrom": 0.05, "relaxation_settled": true, "thickest_mixed_layer_angstrom": 0.0, "contact_atoms": 48, "contact_atoms_over_3.6_angstrom_from_the_semiconductors": 34, "structure_from_the_learned_potential": {"lattice_angstrom": [[4.015, 5.667, 0.0], [-4.015, 5.667, 0.0], [-2.033, -2.619, 40.631]], "species": ["Si", "Si", "Ni", "Ni", "Si", "Si", "Ni", "Ni", "Si", "Si", "Si", "Si", "Al", "Al", "As", "As", "As", "As", "Ga", "Ga", "Al", "Al", "As", "As", "Ga", "As", "Ga", "As", "Al", "Al", "As", "As", "Ga", "As", "Ga", "As", "Al", "Al", "As", "As", "Ga", "As", "Ga", "As", "Al", "Al", "As", "As", "Ga", "As", "Ga", "As", "As", "As", "Al", "Al", "Ga", "Ga", "As", "As", "As", "As", "Al", "Al", "Si", "Ni", "Si", "Si", "Ni", "Ni", "Si", "Si", "Ni", "Si", "Si", "Ni", "Si", "Si", "Ni", "Ni", "Si", "Si", "Si", "Si", "Ni", "Ni", "Si", "Si", "Si", "Si", "Ni", "Ni", "Si", "Si", "Si", "Si", "Ni", "Ni", "Si", "Si"], "cartesian_positions_angstrom": [[-1.994, 8.231, -15.928], [2.021, 8.236, -15.923], [0.013, 9.536, -15.84], [0.014, 3.87, -15.84], [-1.992, 5.182, -15.822], [2.022, 5.178, -15.817], [2.02, 6.786, -14.179], [-1.995, 6.785, -14.182], [0.015, 2.244, -14.131], [0.015, 7.91, -14.131], [0.015, 11.08, -14.049], [0.015, 5.414, -14.049], [-2.001, 8.309, -12.182], [2.013, 8.309, -12.182], [0.004, 9.851, -11.978], [0.005, 4.184, -11.978], [-2.004, 7.083, -10.059], [2.011, 7.083, -10.058], [0.003, 5.679, -10.002], [0.003, 11.346, -10.002], [-2.007, 8.494, -8.03], [2.008, 8.494, -8.03], [0.001, 4.232, -8.029], [0.001, 9.899, -8.029], [4.015, 5.667, -6.022], [-2.007, 7.089, -6.022], [0.0, 5.667, -6.022], [2.007, 7.089, -6.022], [2.007, 2.833, -4.015], [2.007, 8.5, -4.015], [0.0, 9.911, -4.015], [0.0, 4.245, -4.015], [4.015, 5.667, -2.007], [-2.007, 7.089, -2.007], [0.0, 5.667, -2.007], [2.007, 7.089, -2.007], [-2.007, 8.5, 0.0], [2.007, 8.5, 0.0], [0.0, 9.911, 0.0], [0.0, 4.245, 0.0], [4.015, 5.667, 2.007], [-2.007, 7.089, 2.007], [0.0, 5.667, 2.007], [2.007, 7.089, 2.007], [-2.007, 8.5, 4.015], [2.007, 8.5, 4.015], [0.0, 9.911, 4.015], [0.0, 4.245, 4.015], [4.015, 5.667, 6.022], [-2.007, 7.089, 6.022], [0.0, 5.667, 6.022], [2.007, 7.089, 6.022], [-0.003, 9.894, 8.017], [-0.003, 4.225, 8.026], [-2.008, 8.486, 8.038], [2.001, 8.486, 8.038], [-0.002, 5.683, 9.987], [-0.002, 11.344, 9.98], [-2.006, 7.091, 10.076], [2.002, 7.09, 10.076], [-0.008, 4.214, 12.014], [-0.006, 9.925, 12.023], [-2.05, 8.366, 12.189], [2.035, 8.365, 12.189], [-0.005, 11.479, 13.895], [-0.002, 2.461, 13.966], [-0.004, 5.525, 13.991], [-0.004, 8.07, 14.022], [-1.89, 6.846, 14.046], [1.883, 6.846, 14.048], [2.147, 8.424, 15.624], [-2.158, 8.425, 15.624], [-0.006, 9.71, 15.684], [-2.04, 5.333, 15.69], [2.026, 5.334, 15.692], [-0.006, 4.13, 15.852], [-0.009, 8.24, 17.469], [-0.009, 2.562, 17.538], [2.015, 6.908, 17.492], [-2.033, 6.907, 17.492], [-0.008, 5.616, 17.551], [-0.007, 11.225, 17.49], [-2.016, 5.408, 19.314], [1.998, 5.409, 19.314], [-0.01, 4.078, 19.351], [-0.011, 9.734, 19.31], [1.997, 8.402, 19.313], [-2.015, 8.402, 19.313], [-0.009, 8.243, 21.133], [-0.009, 2.572, 21.146], [1.998, 6.903, 21.139], [-2.019, 6.903, 21.138], [-0.009, 5.578, 21.144], [-0.009, 11.233, 21.126], [-2.018, 5.416, 22.958], [1.996, 5.416, 22.958], [-0.011, 4.069, 22.954], [-0.011, 9.735, 22.942], [1.998, 8.407, 22.959], [-2.02, 8.407, 22.958]]}, "structure_relaxed_in_r2scan": {"lattice_angstrom": [[4.015, 5.667, 0.0], [-4.015, 5.667, 0.0], [-2.035, -2.608, 40.54]], "species": ["Si", "Si", "Ni", "Ni", "Si", "Si", "Ni", "Ni", "Si", "Si", "Si", "Si", "Al", "Al", "As", "As", "As", "As", "Ga", "Ga", "Al", "Al", "As", "As", "Ga", "As", "Ga", "As", "Al", "Al", "As", "As", "Ga", "As", "Ga", "As", "Al", "Al", "As", "As", "Ga", "As", "Ga", "As", "Al", "Al", "As", "As", "Ga", "As", "Ga", "As", "As", "As", "Al", "Al", "Ga", "Ga", "As", "As", "As", "As", "Al", "Al", "Si", "Ni", "Si", "Si", "Ni", "Ni", "Si", "Si", "Ni", "Si", "Si", "Ni", "Si", "Si", "Ni", "Ni", "Si", "Si", "Si", "Si", "Ni", "Ni", "Si", "Si", "Si", "Si", "Ni", "Ni", "Si", "Si", "Si", "Si", "Ni", "Ni", "Si", "Si"], "cartesian_positions_angstrom": [[-1.995, 8.217, -15.906], [2.02, 8.223, -15.902], [0.014, 9.516, -15.827], [0.012, 3.85, -15.827], [-1.994, 5.163, -15.807], [2.021, 5.156, -15.792], [2.019, 6.757, -14.155], [-1.995, 6.758, -14.161], [0.014, 2.206, -14.13], [0.013, 7.873, -14.13], [0.015, 11.075, -14.036], [0.007, 5.408, -14.036], [-2.003, 8.299, -12.191], [2.011, 8.304, -12.191], [0.001, 9.852, -11.97], [0.006, 4.185, -11.97], [-2.007, 7.099, -10.034], [2.008, 7.102, -10.033], [0.002, 5.702, -10.006], [-0.0, 11.369, -10.006], [-2.007, 8.507, -8.034], [2.008, 8.508, -8.033], [0.001, 4.252, -8.023], [-0.0, 9.919, -8.023], [4.015, 5.667, -6.022], [-2.007, 7.089, -6.022], [0.0, 5.667, -6.022], [2.007, 7.089, -6.022], [2.007, 2.833, -4.015], [2.007, 8.5, -4.015], [0.0, 9.911, -4.015], [0.0, 4.245, -4.015], [4.015, 5.667, -2.007], [-2.007, 7.089, -2.007], [0.0, 5.667, -2.007], [2.007, 7.089, -2.007], [-2.007, 8.5, 0.0], [2.007, 8.5, 0.0], [0.0, 9.911, 0.0], [0.0, 4.245, 0.0], [4.015, 5.667, 2.007], [-2.007, 7.089, 2.007], [0.0, 5.667, 2.007], [2.007, 7.089, 2.007], [-2.007, 8.5, 4.015], [2.007, 8.5, 4.015], [0.0, 9.911, 4.015], [0.0, 4.245, 4.015], [4.015, 5.667, 6.022], [-2.007, 7.089, 6.022], [0.0, 5.667, 6.022], [2.007, 7.089, 6.022], [-0.003, 9.911, 8.02], [-0.003, 4.25, 8.032], [-2.011, 8.497, 8.046], [2.006, 8.497, 8.046], [-0.005, 5.704, 10.006], [-0.004, 11.356, 9.997], [-2.013, 7.119, 10.084], [2.004, 7.119, 10.084], [-0.007, 4.285, 12.055], [-0.007, 9.963, 12.065], [-2.071, 8.395, 12.226], [2.057, 8.394, 12.226], [-0.007, 11.46, 13.954], [-0.007, 2.413, 13.955], [-0.007, 5.532, 14.044], [-0.007, 8.038, 14.012], [-1.891, 6.835, 14.055], [1.878, 6.836, 14.055], [2.142, 8.423, 15.639], [-2.16, 8.424, 15.639], [-0.01, 9.68, 15.656], [-2.036, 5.306, 15.701], [2.016, 5.306, 15.701], [-0.01, 4.105, 15.833], [-0.012, 8.214, 17.478], [-0.011, 2.539, 17.544], [2.014, 6.894, 17.466], [-2.037, 6.894, 17.466], [-0.011, 5.6, 17.541], [-0.011, 11.214, 17.478], [-2.02, 5.39, 19.294], [1.996, 5.39, 19.294], [-0.012, 4.073, 19.325], [-0.012, 9.728, 19.282], [2.0, 8.406, 19.294], [-2.024, 8.406, 19.295], [-0.012, 8.222, 21.089], [-0.012, 2.552, 21.11], [1.994, 6.894, 21.089], [-2.019, 6.894, 21.089], [-0.013, 5.578, 21.113], [-0.013, 11.235, 21.091], [-2.021, 5.4, 22.899], [1.995, 5.4, 22.9], [-0.013, 4.053, 22.897], [-0.013, 9.719, 22.877], [1.996, 8.409, 22.903], [-2.023, 8.409, 22.903]]}}], "notes_on_the_results": {"notes": ["the search could add or remove atoms at the chemical potentials given, as if from a reservoir, and the interface energy includes what that gained; had the two crystals been their only source, with pure elements left over or the alloy's proportions shifted, the same cells would give 1.16 J/m², or less if those elements reacted in turn"]}, "run_times": ["structure search with the learned potential PET-MAD, 4 runs (100 to 216 atoms): 361 to 944 s each on 16 vCPUs (AMD EPYC, Intel Xeon).", "r²SCAN relaxation in our DFT code, 3 runs (100 to 216 atoms): 196 to 361 s each on 16 vCPUs (AMD EPYC, Intel Xeon).", "r²SCAN single point in our DFT code (216 atoms): 605 s on 60 vCPUs (AMD EPYC).", "r²SCAN single point in our DFT code (209 atoms): 330 s on 60 vCPUs (AMD EPYC).", "r²SCAN single point in our DFT code (100 atoms): 121 s on 16 vCPUs (AMD EPYC)."]}